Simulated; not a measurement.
{"property": "adsorption energy beyond DFT", "adsorbate": "SiH2Cl2", "adsorbate_name": "dichlorosilane", "adsorbate_formula": "H2Cl2Si", "surface": "bare monoclinic ZrO₂(-111)", "series": ["Adsorption of the chlorosilanes on bare monoclinic ZrO₂(-111), changing the number of Cl", "Adsorption of the disubstituted silanes, SiH2X2, on bare monoclinic ZrO₂(-111), changing the group X", "Adsorption of SiH2Cl2 on bare oxides, changing the oxide", "Adsorption of SiH2Cl2 on monoclinic ZrO₂(-111), changing how the surface is ended"], "definition": "The energy of the slab with one adsorbate, less those of the relaxed clean slab and the free adsorbate, so that a negative one means binding. It has no zero-point, thermal or spin–orbit term.", "slab": "The slab was cut from the bulk crystal, with 3 trilayers, of which the lowest is held. Its back is bare and relaxed. Its cell has 72 O and 36 Zr, and one adsorbate on one side, which is 0.75 per nm².", "structures": "A value beyond DFT is from single points on r²SCAN+rVV10's lattice and structures, and not at its own minimum. The structure with the adsorbate is the lowest found in which it stays whole, from poses that learned potentials proposed. Its Si is bonded to 1 O of the surface; 1 of its H is bonded to 1 Zr of the surface; 1 of its Cl is bonded to 1 Zr of the surface.", "methods": {"RPA": "Exact exchange and the RPA's correlation on PBEsol's orbitals, with PAW, cutoffs of 570 eV for the orbitals and 200 eV for the response, and the DFT code's own corrections for that cutoff and for the mesh. It takes the whole slab, without spin, in a cell 22 Å high, with the Γ point, and the free adsorbate in a box. rSE adds renormalised single excitations.", "the functionals": "Plane-wave PAW DFT, with a dipole correction and Gaussian smearing of 0.01 eV, extrapolated to none. r²SCAN+rVV10 relaxed the slabs at a cutoff of 570 eV with the Γ point. rev-vdW-DF2, RPBE-D3, HSE06-D3 and ωB97M-V are self-consistent single points on those structures, at 510 eV (570 for ωB97M-V). D3 is the dftd3 library's, with zero damping for RPBE and Becke–Johnson damping for HSE06. The free adsorbate is in a box, at Γ. The DFT code's cutoffs are the middle of a smooth edge, and its single points have its search for lower electronic states. The slab's runs have no spin, and that with the adsorbate was tested for a magnetic state."}, "known_errors": {"beyond DFT": "This sort of face and adsorbate is unchecked against measurements. Against 13 measured energies of small molecules on bare TiO₂, RPA+rSE erred by 0.23 eV (29%) on average, nearly all by binding too strongly, which missed our marks; RPA erred by 0.06 eV (8%) on average, which met our marks; r²SCAN+rVV10 erred by 0.14 eV (18%) in the same cases. rSE can overshoot in bonds to a metal with an empty d shell. In 76 adsorptions on covalent faces, mostly weak ones (with a median of 0.4 eV), correcting a cluster to CCSD(T) moved RPA+rSE by 0.03 eV (6%) on average, and the RPA alone lay 0.09 eV (17%) from the result. In tests of convergence alone, a finer mesh or a higher response cutoff moved the RPA by 0.01 eV (1%) on average.", "the functionals": "Against 25 measured energies of small molecules on bare MgO, TiO₂ and ZnO, r²SCAN+rVV10 passed our check. It missed them by 0.12 eV on average (20% of their mean), always binding too strongly, and changes between like cases by 0.08 eV (23%). The other methods' errors in the energies were 9% in rev-vdW-DF2, 17% in RPBE-D3, 24% in HSE06-D3 and 19% in ωB97M-V. None of those adsorbates had Cl or Si, so this case counts as unchecked. In 76 adsorptions of molecules on silicon and, less often, its oxide and nitride, mostly weak ones, the mean differences from our values corrected to CCSD(T) were 8% (0.05 eV) for r²SCAN+rVV10, 10% for rev-vdW-DF2, 12% for ωB97M-V, 15% for RPBE-D3 and 17% for HSE06-D3. In 70 random cases, two searches that were at least as thorough as this one differed by over 0.05 eV in five (by up to 1.2 eV, or about 50%), and in a sixth only one of them found a minimum with the molecule whole. So a lower structure is missed in a few per cent or more. In 25 cases, 1.3 to 2 times the area moved the energy by 0.02 eV on average (1%), and 0.19 at most. In 27 cases on nine crystalline faces, a slab half as thick again moved it by 0.01 eV on average (1%) and 0.08 at most, but on rutile TiO₂(110) the thickness moved it by up to 0.3 eV (12%)."}, "notes": ["In r²SCAN+rVV10 the search also met a lower product of a reaction, so the whole adsorbate is at best metastable."], "adsorption_energy_eV": {"RPA+rSE": -1.41, "RPA": -1.23, "r²SCAN+rVV10": -1.53, "rev-vdW-DF2": -1.21, "RPBE-D3": -1.02, "HSE06-D3": -1.76, "ωB97M-V": -1.6}, "agreement": "All the methods agree on the sign.", "parts_of_RPA+rSE_eV": {"without_correlation": -0.18, "RPA_correlation": -1.05, "single_excitations": -0.18}, "structure": {"about": "In Å, from the slab's nearest atom, with z along the outward normal.", "cell_ang": [[11.97, 0.0, 0.0], [-4.981, 11.115, 0.0], [0.0, 0.0, 30.0]], "adsorbate": ["Si 0.06 0.85 1.41", "H -0.48 0.39 2.70", "H -1.44 1.37 1.00", "Cl 2.11 0.33 1.96", "Cl 0.65 2.96 1.31"], "nearest_atoms_of_the_slab": ["O 0.00 0.00 0.00", "Zr -1.84 0.88 -0.97", "O -2.93 2.76 -0.54", "O -0.55 2.43 -1.35", "Zr 1.45 3.04 -1.44", "O 2.77 -1.05 -0.64", "O 0.30 4.83 -1.22", "O -2.96 -1.06 -0.58", "O 3.40 2.63 -0.67", "Zr 3.95 0.58 -1.19", "Zr 0.96 -0.98 -1.63", "Zr -1.72 4.27 -1.27", "O -0.85 -0.12 -2.49", "O 1.88 1.02 -2.00", "O -3.61 0.92 -2.20"]}, "run_times": ["the RPA on PBEsol's orbitals, in the DFT code (113 atoms): 66 s on one H200.", "the RPA on PBEsol's orbitals, in the DFT code (108 atoms): 62 s on one H100.", "the RPA on PBEsol's orbitals, for the free adsorbate, in the DFT code (5 atoms): 23 s on one H200."]}